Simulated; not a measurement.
{"formula": "BaMnSi", "space_group": "Cmcm", "property": "magnetic ground state among collinear orders", "method": {"name": "r²SCAN+rVV10", "program": "dft", "known_error": "On metals of V to Ni other than oxides and halides in our tests, it told rightly whether a magnet has a net moment or is an antiferromagnet in 82 of 96, made strong magnets' net moments 14% too large on average, and gave moments to 13 of 22 that have no magnetic order. Its competing phases and elements may have used any of our builds. Put on one zero, their energies agreed within 0.13 meV per atom in nine of ten, but about one magnetic run in fifty ended in another state."}, "notes": ["The moments are spins alone, and a site's is that within a sphere whose radius is about 0.4 of its atom's shortest bond.", "Plain r²SCAN's moments in the antiferromagnetic metals that we tested were about right where the measured ones are large, but 1 to 2 μB too high where those are about 2 μB or less. Plain r²SCAN also gives moments, small or large, to many metals that have no magnetic order.", "r²SCAN's large moments on Mn made several metals' volumes over 5% too large in our tests."], "caution": "Some of these results are doubtful; see the notes after them.", "structure": {"cell": {"a": 4.262, "b": 19.686, "c": 4.29}, "sites": [["Ba", "4c", 0, 0.1096, 0.25], ["Mn", "4c", 0, 0.7498, 0.25], ["Si", "4c", 0, 0.3171, 0.25]], "relaxed_in": "r²SCAN+rVV10", "starting_structure": "a calculated one from the Alexandria database"}, "values": {"magnetic_order": "antiferromagnetic", "kind_of_order_is_decided_in_this_method": true, "net_moment_μB_per_formula_unit": 0.0, "site_moments_μB": {"Mn": [3.65, -3.65]}, "list_of_orders": [{"order": "the ground state's order (spins opposed in all of the Mn–Mn pairs at 3.00 Å and all at 10.36 Å)", "energy_meV_per_magnetic_atom": -145}, {"order": "spins opposed in all of the Mn–Mn pairs at 3.00 Å and none at 10.36 Å", "energy_meV_per_magnetic_atom": -139}, {"order": "spins opposed in half of the Mn–Mn pairs at 3.00 Å and none at 10.36 Å", "energy_meV_per_magnetic_atom": -42}, {"order": "spins opposed in half of the Mn–Mn pairs at 3.00 Å and half at 10.36 Å", "energy_meV_per_magnetic_atom": -34}, {"order": "parallel spins", "energy_meV_per_magnetic_atom": 0}]}, "ground_state": {"method": "r²SCAN+rVV10", "program": "dft", "energy_above_hull_meV_per_atom": 34}, "notes_on_the_results": {"notes": ["By their coarse meshes of k-points, the list's energies can be several meV off.", "The crystal lies 34 meV per atom above another structure of this formula, one from our own calculations in space group P4/nmm.", "Spins are opposed in all of the Mn–Mn pairs at 3.02 Å and in none at 4.26 Å. The spins form alternating (001) layers, 2.1 Å apart.", "This is the lowest state found from eight collinear starts. The list's distances and energies, per Mn, are from rougher runs with fewer k-points, on the structure relaxed from parallel spins. With the two compared states relaxed and with the full k-points, this state lies 163 meV per Mn below parallel spins. The list leaves out further states, from −31 up."]}}